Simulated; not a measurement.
{"material": "amorphous BaCaO₂ on GaN", "family": "amorphous insulators on GaN and silicon carbide", "design": {"channel": "GaN", "host": "Ca", "guest": "Ba", "share": 0.5, "nitrogen": 0}, "what": "one periodic stack of amorphous BaCaO₂ and GaN(0001), with two interfaces", "formula": "Ba26Ca26Ga120H18N120O61", "method": "Quenched from the melt with the learned potential PET-MAD, and partly relaxed in r²SCAN with the channel's inner planes held. The barriers use this stack's line-up, HSE06 edges for the channel, and dielectric-dependent PBE0 edges for the vibrating glass. The channel is two mirrored halves, whose backs are capped with hydrogen and face each other across a gap.", "check_against_measurements": {"summary": "Barriers for holes were compared with 18 photoemission values from three groups, mostly of simple oxides on GaN. A change of insulator within one group's values was 0.63 eV off, against 1.03 eV for predicting no change, but among the metal oxides alone it was hardly better than predicting no change. Barriers for electrons failed the same check (1.6 eV off, no better than no change), and oxynitrides, the interface's own dipole and the other properties are unchecked.", "properties": {"barrier for holes": {"bar": "missed, with an error in a change of 0.63 eV, where 0.5 was allowed and predicting no change gives 1.03", "least_change_taken_as_resolved": "0.65 eV"}}, "failed": {"barrier for electrons": "an error in a change of 1.63 eV, against a bar of 0.50 and 1.60 for predicting no change"}}, "known_limit": "Against 12 measured cases on GaN and SiC, ten of this method's conduction edges were within about 0.8 eV, as often high as low. MgO's was about 3 eV too low, and that of an oxide of Al and Ti 1.5 eV too high. So a change in the barrier for electrons between insulators was no better than predicting none.", "caveats": ["By our own rule, a cell is partly crystallised if its cations' strongest Bragg peak is over half a perfect crystal's. Glassy ones have 0.15 to 0.4 of it, and some lie between.", "The hybrid's gaps of these glasses can miss those of real films by about 2 eV either way. Silica's is 9.9 eV against a measured 8.9 (Afanas'ev and Stesmans, 2000), and MgO's barriers on GaN are 2.3 eV for holes and 0.1 for electrons, against a measured 1.2 and 2.8 (Supardan and colleagues, 2019)."], "quench_ps": 13.8, "partly_crystallised": false, "strongest_bragg_peak_of_the_cations": 0.248, "barriers_ev": {"electrons": 0.956, "holes": -0.054}, "r2scan_gap_at_one_k_point_ev": 1.341, "largest_force_left_ev_angstrom": 0.064, "structure_from_learned_potential": {"lattice_angstrom": [[9.567, 5.524, 0.0], [-9.567, 5.524, 0.0], [0.0, 0.0, 55.191]], "sites_fractional": [["Ga", 0.0133, 0.4935, 0.508], ["Ga", 0.1626, 0.8254, 0.5083], ["Ga", 0.0165, 0.0103, 0.5115], ["Ga", 0.1615, 0.355, 0.509], ["Ga", 0.3336, 0.6706, 0.4985], ["Ga", 0.3355, 0.1712, 0.5019], ["Ga", 0.4875, 0.4949, 0.5086], ["Ga", 0.6609, 0.8245, 0.5111], ["Ga", 0.4936, 1.0, 0.5109], ["Ga", 0.6783, 0.3449, 0.5112], ["Ga", 0.8359, 0.6778, 0.5109], ["Ga", 0.8251, 0.1564, 0.5114], ["N", 0.1645, 0.6647, 0.4942], ["N", 0.3283, 0.9991, 0.4968], ["N", 0.1722, 0.1839, 0.4978], ["N", 0.3302, 0.5022, 0.4945], ["N", 0.5025, 0.8393, 0.4967], ["N", 0.5064, 0.337, 0.4971], ["N", 0.6602, 0.6592, 0.4976], ["N", 0.835, 0.9928, 0.4994], ["N", 0.6624, 0.1673, 0.4989], ["N", 0.8471, 0.5102, 0.499], ["N", 0.0041, 0.8405, 0.4974], ["N", 0.9856, 0.3185, 0.4953], ["Ga", 0.1632, 0.666, 0.4593], ["Ga", 0.3331, 0.9979, 0.4609], ["Ga", 0.1643, 0.168, 0.4613], ["Ga", 0.3329, 0.4972, 0.4595], ["Ga", 0.5047, 0.8378, 0.4607], ["Ga", 0.5037, 0.3358, 0.461], ["Ga", 0.6667, 0.6664, 0.4622], ["Ga", 0.8341, 0.9995, 0.4631], ["Ga", 0.6673, 0.1677, 0.4628], ["Ga", 0.8353, 0.5021, 0.4626], ["Ga", 0.9996, 0.8343, 0.4621], ["Ga", 0.9972, 0.3307, 0.4608], ["N", 0.0, 0.5, 0.4497], ["N", 0.1667, 0.8333, 0.4497], ["N", 0.0, 0.0, 0.4497], ["N", 0.1667, 0.3333, 0.4497], ["N", 0.3333, 0.6667, 0.4497], ["N", 0.3333, 0.1667, 0.4497], ["N", 0.5, 0.5, 0.4497], ["N", 0.6667, 0.8333, 0.4497], ["N", 0.5, 0.0, 0.4497], ["N", 0.6667, 0.3333, 0.4497], ["N", 0.8333, 0.6667, 0.4497], ["N", 0.8333, 0.1667, 0.4497], ["Ga", 0.0, 0.5, 0.4143], ["Ga", 0.1667, 0.8333, 0.4143], ["Ga", 0.0, 0.0, 0.4143], ["Ga", 0.1667, 0.3333, 0.4143], ["Ga", 0.3333, 0.6667, 0.4143], ["Ga", 0.3333, 0.1667, 0.4143], ["Ga", 0.5, 0.5, 0.4143], ["Ga", 0.6667, 0.8333, 0.4143], ["Ga", 0.5, 0.0, 0.4143], ["Ga", 0.6667, 0.3333, 0.4143], ["Ga", 0.8333, 0.6667, 0.4143], ["Ga", 0.8333, 0.1667, 0.4143], ["N", 0.1667, 0.6667, 0.4027], ["N", 0.3333, 1.0, 0.4027], ["N", 0.1667, 0.1667, 0.4027], ["N", 0.3333, 0.5, 0.4027], ["N", 0.5, 0.8333, 0.4027], ["N", 0.5, 0.3333, 0.4027], ["N", 0.6667, 0.6667, 0.4027], ["N", 0.8333, 1.0, 0.4027], ["N", 0.6667, 0.1667, 0.4027], ["N", 0.8333, 0.5, 0.4027], ["N", 0.0, 0.8333, 0.4027], ["N", 1.0, 0.3333, 0.4027], ["Ga", 0.1667, 0.6667, 0.3672], ["Ga", 0.3333, 1.0, 0.3672], ["Ga", 0.1667, 0.1667, 0.3672], ["Ga", 0.3333, 0.5, 0.3672], ["Ga", 0.5, 0.8333, 0.3672], ["Ga", 0.5, 0.3333, 0.3672], ["Ga", 0.6667, 0.6667, 0.3672], ["Ga", 0.8333, 1.0, 0.3672], ["Ga", 0.6667, 0.1667, 0.3672], ["Ga", 0.8333, 0.5, 0.3672], ["Ga", 0.0, 0.8333, 0.3672], ["Ga", 1.0, 0.3333, 0.3672], ["N", 0.0, 0.5, 0.3556], ["N", 0.1667, 0.8333, 0.3556], ["N", 0.0, 0.0, 0.3556], ["N", 0.1667, 0.3333, 0.3556], ["N", 0.3333, 0.6667, 0.3556], ["N", 0.3333, 0.1667, 0.3556], ["N", 0.5, 0.5, 0.3556], ["N", 0.6667, 0.8333, 0.3556], ["N", 0.5, 0.0, 0.3556], ["N", 0.6667, 0.3333, 0.3556], ["N", 0.8333, 0.6667, 0.3556], ["N", 0.8333, 0.1667, 0.3556], ["Ga", 0.0, 0.5, 0.3201], ["Ga", 0.1667, 0.8333, 0.3201], ["Ga", 0.0, 0.0, 0.3201], ["Ga", 0.1667, 0.3333, 0.3201], ["Ga", 0.3333, 0.6667, 0.3201], ["Ga", 0.3333, 0.1667, 0.3201], ["Ga", 0.5, 0.5, 0.3201], ["Ga", 0.6667, 0.8333, 0.3201], ["Ga", 0.5, 0.0, 0.3201], ["Ga", 0.6667, 0.3333, 0.3201], ["Ga", 0.8333, 0.6667, 0.3201], ["Ga", 0.8333, 0.1667, 0.3201], ["N", 0.1667, 0.6667, 0.3085], ["N", 0.3333, 1.0, 0.3085], ["N", 0.1667, 0.1667, 0.3085], ["N", 0.3333, 0.5, 0.3085], ["N", 0.5, 0.8333, 0.3085], ["N", 0.5, 0.3333, 0.3085], ["N", 0.6667, 0.6667, 0.3085], ["N", 0.8333, 1.0, 0.3085], ["N", 0.6667, 0.1667, 0.3085], ["N", 0.8333, 0.5, 0.3085], ["N", 0.0, 0.8333, 0.3085], ["N", 1.0, 0.3333, 0.3085], ["H", 0.3333, 1.0, 0.2901], ["H", 0.1667, 0.1667, 0.2901], ["H", 0.3333, 0.5, 0.2901], ["H", 0.5, 0.8333, 0.2901], ["H", 0.6667, 0.6667, 0.2901], ["H", 0.6667, 0.1667, 0.2901], ["H", 0.8333, 0.5, 0.2901], ["H", 0.0, 0.8333, 0.2901], ["H", 1.0, 0.3333, 0.2901], ["Ga", 0.993, 0.4936, 0.9978], ["Ga", 0.1663, 0.8333, 0.0066], ["Ga", 0.0, 0.0089, 0.9985], ["Ga", 0.1711, 0.3331, 0.9985], ["Ga", 0.3287, 0.6698, 0.9981], ["Ga", 0.3262, 0.1593, 0.9986], ["Ga", 0.4988, 0.4993, 0.0057], ["Ga", 0.6629, 0.8305, 0.9976], ["Ga", 0.5037, 0.9985, 0.9968], ["Ga", 0.6667, 0.3348, 0.9988], ["Ga", 0.8391, 0.6664, 0.9978], ["Ga", 0.8318, 0.1647, 0.0106], ["N", 0.1581, 0.6608, 0.0118], ["N", 0.338, 0.9981, 0.0117], ["N", 0.1665, 0.1672, 0.0119], ["N", 0.3336, 0.505, 0.0115], ["N", 0.4989, 0.8322, 0.0107], ["N", 0.4952, 0.3288, 0.0112], ["N", 0.6703, 0.6663, 0.0106], ["N", 0.8279, 0.9938, 0.0125], ["N", 0.6636, 0.1668, 0.0121], ["N", 0.8322, 0.4996, 0.0114], ["N", 1.0, 0.8392, 0.0112], ["N", 0.0029, 0.333, 0.012], ["Ga", 0.1658, 0.6641, 0.0474], ["Ga", 0.3361, 0.0016, 0.0473], ["Ga", 0.1667, 0.1668, 0.0466], ["Ga", 0.3321, 0.5009, 0.0472], ["Ga", 0.5, 0.8335, 0.0459], ["Ga", 0.4992, 0.3312, 0.0471], ["Ga", 0.669, 0.6684, 0.0469], ["Ga", 0.8327, 0.9954, 0.048], ["Ga", 0.6623, 0.1664, 0.0478], ["Ga", 0.8336, 0.5002, 0.0464], ["Ga", 0.9982, 0.8341, 0.0472], ["Ga", 0.0043, 0.3372, 0.0477], ["N", 0.0, 0.5, 0.0587], ["N", 0.1667, 0.8333, 0.0587], ["N", 0.0, 0.0, 0.0587], ["N", 0.1667, 0.3333, 0.0587], ["N", 0.3333, 0.6667, 0.0587], ["N", 0.3333, 0.1667, 0.0587], ["N", 0.5, 0.5, 0.0587], ["N", 0.6667, 0.8333, 0.0587], ["N", 0.5, 0.0, 0.0587], ["N", 0.6667, 0.3333, 0.0587], ["N", 0.8333, 0.6667, 0.0587], ["N", 0.8333, 0.1667, 0.0587], ["Ga", 0.0, 0.5, 0.0941], ["Ga", 0.1667, 0.8333, 0.0941], ["Ga", 0.0, 0.0, 0.0941], ["Ga", 0.1667, 0.3333, 0.0941], ["Ga", 0.3333, 0.6667, 0.0941], ["Ga", 0.3333, 0.1667, 0.0941], ["Ga", 0.5, 0.5, 0.0941], ["Ga", 0.6667, 0.8333, 0.0941], ["Ga", 0.5, 0.0, 0.0941], ["Ga", 0.6667, 0.3333, 0.0941], ["Ga", 0.8333, 0.6667, 0.0941], ["Ga", 0.8333, 0.1667, 0.0941], ["N", 0.1667, 0.6667, 0.1057], ["N", 0.3333, 1.0, 0.1057], ["N", 0.1667, 0.1667, 0.1057], ["N", 0.3333, 0.5, 0.1057], ["N", 0.5, 0.8333, 0.1057], ["N", 0.5, 0.3333, 0.1057], ["N", 0.6667, 0.6667, 0.1057], ["N", 0.8333, 1.0, 0.1057], ["N", 0.6667, 0.1667, 0.1057], ["N", 0.8333, 0.5, 0.1057], ["N", 0.0, 0.8333, 0.1057], ["N", 1.0, 0.3333, 0.1057], ["Ga", 0.1667, 0.6667, 0.1412], ["Ga", 0.3333, 1.0, 0.1412], ["Ga", 0.1667, 0.1667, 0.1412], ["Ga", 0.3333, 0.5, 0.1412], ["Ga", 0.5, 0.8333, 0.1412], ["Ga", 0.5, 0.3333, 0.1412], ["Ga", 0.6667, 0.6667, 0.1412], ["Ga", 0.8333, 1.0, 0.1412], ["Ga", 0.6667, 0.1667, 0.1412], ["Ga", 0.8333, 0.5, 0.1412], ["Ga", 0.0, 0.8333, 0.1412], ["Ga", 1.0, 0.3333, 0.1412], ["N", 0.0, 0.5, 0.1528], ["N", 0.1667, 0.8333, 0.1528], ["N", 0.0, 0.0, 0.1528], ["N", 0.1667, 0.3333, 0.1528], ["N", 0.3333, 0.6667, 0.1528], ["N", 0.3333, 0.1667, 0.1528], ["N", 0.5, 0.5, 0.1528], ["N", 0.6667, 0.8333, 0.1528], ["N", 0.5, 0.0, 0.1528], ["N", 0.6667, 0.3333, 0.1528], ["N", 0.8333, 0.6667, 0.1528], ["N", 0.8333, 0.1667, 0.1528], ["Ga", 0.0, 0.5, 0.1882], ["Ga", 0.1667, 0.8333, 0.1882], ["Ga", 0.0, 0.0, 0.1882], ["Ga", 0.1667, 0.3333, 0.1882], ["Ga", 0.3333, 0.6667, 0.1882], ["Ga", 0.3333, 0.1667, 0.1882], ["Ga", 0.5, 0.5, 0.1882], ["Ga", 0.6667, 0.8333, 0.1882], ["Ga", 0.5, 0.0, 0.1882], ["Ga", 0.6667, 0.3333, 0.1882], ["Ga", 0.8333, 0.6667, 0.1882], ["Ga", 0.8333, 0.1667, 0.1882], ["N", 0.1667, 0.6667, 0.1998], ["N", 0.3333, 1.0, 0.1998], ["N", 0.1667, 0.1667, 0.1998], ["N", 0.3333, 0.5, 0.1998], ["N", 0.5, 0.8333, 0.1998], ["N", 0.5, 0.3333, 0.1998], ["N", 0.6667, 0.6667, 0.1998], ["N", 0.8333, 1.0, 0.1998], ["N", 0.6667, 0.1667, 0.1998], ["N", 0.8333, 0.5, 0.1998], ["N", 0.0, 0.8333, 0.1998], ["N", 1.0, 0.3333, 0.1998], ["H", 0.3333, 1.0, 0.2183], ["H", 0.1667, 0.1667, 0.2183], ["H", 0.3333, 0.5, 0.2183], ["H", 0.5, 0.8333, 0.2183], ["H", 0.6667, 0.6667, 0.2183], ["H", 0.6667, 0.1667, 0.2183], ["H", 0.8333, 0.5, 0.2183], ["H", 0.0, 0.8333, 0.2183], ["H", 1.0, 0.3333, 0.2183], ["O", 0.0207, 0.899, 0.7446], ["O", 0.2089, 0.2173, 0.8816], ["Ba", 0.188, 0.3575, 0.6773], ["Ba", 0.972, 0.6187, 0.5646], ["O", 0.4634, 0.0512, 0.8546], ["Ba", 0.4693, 0.3761, 0.8757], ["Ca", 0.4841, 0.1658, 0.9445], ["O", 0.551, 0.4686, 0.613], ["O", 0.3438, 0.0662, 0.6392], ["O", 0.3799, 0.5467, 0.6544], ["O", 0.4007, 0.181, 0.5744], ["Ba", 0.2736, 0.9478, 0.7385], ["O", 0.971, 0.452, 0.9657], ["O", 0.6227, 0.7934, 0.5435], ["O", 0.0981, 0.8387, 0.5946], ["Ca", 0.5231, 0.5448, 0.8188], ["O", 0.8448, 0.9745, 0.5981], ["O", 0.6307, 0.9696, 0.651], ["O", 0.66, 0.3302, 0.9664], ["Ba", 0.2966, 0.276, 0.7668], ["O", 0.6303, 0.0069, 0.7528], ["O", 0.2196, 0.6363, 0.9114], ["O", 0.7648, 0.6604, 0.8137], ["O", 0.5351, 0.3608, 0.8333], ["O", 0.1934, 0.3477, 0.9665], ["Ba", 0.3773, 0.7184, 0.5568], ["O", 0.6185, 0.9538, 0.8959], ["Ba", 0.4867, 0.8111, 0.9356], ["Ba", 0.7845, 0.4485, 0.8176], ["Ca", 0.4959, 0.23, 0.6124], ["Ca", 0.2468, 0.0672, 0.6738], ["O", 0.9983, 0.9623, 0.8522], ["Ca", 0.6457, 0.2159, 0.7643], ["Ba", 0.0173, 0.8706, 0.7895], ["Ca", 0.5762, 0.99, 0.7131], ["Ca", 0.8412, 0.9343, 0.5586], ["O", 0.3747, 0.2878, 0.6859], ["Ca", 0.2684, 0.2595, 0.561], ["Ba", 0.865, 0.0081, 0.7403], ["Ba", 0.8198, 0.6528, 0.625], ["O", 0.4259, 0.7347, 0.6005], ["O", 0.3013, 0.1156, 0.9671], ["Ca", 0.6842, 0.1013, 0.8409], ["Ca", 0.5338, 0.4486, 0.6574], ["O", 0.4547, 0.9768, 0.5431], ["Ba", 0.8785, 0.0478, 0.8878], ["Ba", 0.193, 0.7386, 0.6257], ["O", 0.9115, 0.2218, 0.8539], ["O", 0.1972, 0.3099, 0.5954], ["Ba", 0.8437, 0.18, 0.9543], ["Ca", 0.8234, 0.4109, 0.6832], ["Ba", 0.4325, 0.7813, 0.864], ["Ca", 0.634, 0.946, 0.6098], ["Ca", 0.5347, 0.2872, 0.7102], ["Ca", 0.4335, 0.142, 0.8202], ["Ba", 0.1753, 0.1731, 0.9347], ["Ba", 0.1217, 0.1954, 0.8343], ["Ba", 0.1325, 0.4197, 0.8811], ["Ca", 0.562, 0.7578, 0.6671], ["Ca", 0.2411, 0.9648, 0.5627], ["O", 0.2958, 0.6829, 0.9666], ["Ba", 0.1667, 0.8136, 0.9368], ["O", 0.8375, 0.7194, 0.5432], ["O", 0.1184, 0.4597, 0.534], ["O", 0.7238, 0.5077, 0.7109], ["Ca", 0.1543, 0.9918, 0.8829], ["O", 0.02, 0.5152, 0.6015], ["O", 0.6652, 0.8218, 0.9649], ["O", 0.8584, 0.9702, 0.7903], ["O", 0.1664, 0.7773, 0.5395], ["Ca", 0.527, 0.0982, 0.8926], ["O", 0.7017, 0.6813, 0.6594], ["Ba", 0.879, 0.7489, 0.6909], ["O", 0.4487, 0.1985, 0.7479], ["O", 0.8141, 0.1386, 0.5443], ["Ca", 0.8093, 0.8603, 0.8286], ["O", 0.6983, 0.379, 0.5439], ["O", 0.2312, 0.0999, 0.8014], ["O", 0.4082, 0.4485, 0.5391], ["O", 0.6021, 0.3059, 0.9112], ["O", 0.6693, 0.1969, 0.6994], ["O", 0.9987, 0.2743, 0.9199], ["O", 0.9419, 0.2981, 0.6705], ["O", 0.7168, 0.902, 0.702], ["Ca", 0.8397, 0.0649, 0.6713], ["Ca", 0.644, 0.952, 0.7912], ["Ba", 0.6139, 0.5349, 0.5653], ["Ba", 0.7014, 0.5788, 0.7559], ["O", 0.9747, 0.0362, 0.9669], ["O", 0.6252, 0.1406, 0.8038], ["O", 0.3276, 0.0108, 0.9131], ["O", 0.4675, 0.4953, 0.7803], ["O", 0.5319, 0.0142, 0.9643], ["Ba", 0.8557, 0.3267, 0.6294], ["Ba", 0.09, 0.0548, 0.6161], ["Ba", 0.991, 0.3037, 0.575], ["O", 0.0786, 0.0515, 0.544], ["Ca", 0.3716, 0.5169, 0.614], ["O", 0.3845, 0.5339, 0.8549], ["O", 0.367, 0.9839, 0.6986], ["O", 0.6579, 0.1607, 0.6007], ["O", 0.6207, 0.879, 0.8317], ["Ba", 0.8088, 0.4831, 0.9346], ["O", 0.9609, 0.6334, 0.6586], ["Ca", 0.5369, 0.1031, 0.6626], ["O", 0.0036, 0.9086, 0.915], ["Ca", 0.8542, 0.8433, 0.9465], ["Ca", 0.156, 0.4897, 0.9441], ["Ca", 0.6136, 0.1675, 0.5615], ["O", 0.877, 0.6841, 0.9656], ["O", 0.657, 0.3333, 0.6515], ["O", 0.778, 0.4378, 0.7745], ["O", 0.0439, 0.0625, 0.6659]]}, "structure_after_r2scan": {"lattice_angstrom": [[9.567, 5.524, 0.0], [-9.567, 5.524, 0.0], [0.0, 0.0, 55.191]], "sites_fractional": [["Ga", 0.0139, 0.4929, 0.5081], ["Ga", 0.1638, 0.8247, 0.5086], ["Ga", 0.0185, 0.0101, 0.5109], ["Ga", 0.1627, 0.3533, 0.5088], ["Ga", 0.3326, 0.6685, 0.5], ["Ga", 0.3364, 0.1709, 0.5025], ["Ga", 0.4901, 0.495, 0.5089], ["Ga", 0.6629, 0.8248, 0.5109], ["Ga", 0.4951, 0.9982, 0.5106], ["Ga", 0.6799, 0.3427, 0.5108], ["Ga", 0.8371, 0.6758, 0.5113], ["Ga", 0.8279, 0.1565, 0.5108], ["N", 0.1651, 0.6639, 0.4942], ["N", 0.3294, 0.9988, 0.4969], ["N", 0.1735, 0.1836, 0.4973], ["N", 0.3323, 0.5018, 0.4947], ["N", 0.5024, 0.8368, 0.4967], ["N", 0.5075, 0.3362, 0.4972], ["N", 0.6623, 0.659, 0.4976], ["N", 0.8369, 0.9924, 0.4989], ["N", 0.6638, 0.1657, 0.4984], ["N", 0.848, 0.5094, 0.4987], ["N", 0.0051, 0.8392, 0.4974], ["N", 0.9876, 0.3192, 0.4951], ["Ga", 0.1639, 0.6661, 0.4597], ["Ga", 0.3331, 0.998, 0.4612], ["Ga", 0.1648, 0.1683, 0.4613], ["Ga", 0.3332, 0.4979, 0.4599], ["Ga", 0.5039, 0.8369, 0.461], ["Ga", 0.5037, 0.3357, 0.4613], ["Ga", 0.6669, 0.6662, 0.4624], ["Ga", 0.8343, 0.9992, 0.463], ["Ga", 0.6673, 0.1674, 0.4628], ["Ga", 0.8359, 0.5024, 0.4627], ["Ga", 0.9997, 0.834, 0.4623], ["Ga", 0.9974, 0.3309, 0.4609], ["N", 0.0, 0.5, 0.4497], ["N", 0.1667, 0.8333, 0.4497], ["N", 0.0, 0.0, 0.4497], ["N", 0.1667, 0.3333, 0.4497], ["N", 0.3333, 0.6667, 0.4497], ["N", 0.3333, 0.1667, 0.4497], ["N", 0.5, 0.5, 0.4497], ["N", 0.6667, 0.8333, 0.4497], ["N", 0.5, 0.0, 0.4497], ["N", 0.6667, 0.3333, 0.4497], ["N", 0.8333, 0.6667, 0.4497], ["N", 0.8333, 0.1667, 0.4497], ["Ga", 0.0, 0.5, 0.4143], ["Ga", 0.1667, 0.8333, 0.4143], ["Ga", 0.0, 0.0, 0.4143], ["Ga", 0.1667, 0.3333, 0.4143], ["Ga", 0.3333, 0.6667, 0.4143], ["Ga", 0.3333, 0.1667, 0.4143], ["Ga", 0.5, 0.5, 0.4143], ["Ga", 0.6667, 0.8333, 0.4143], ["Ga", 0.5, 0.0, 0.4143], ["Ga", 0.6667, 0.3333, 0.4143], ["Ga", 0.8333, 0.6667, 0.4143], ["Ga", 0.8333, 0.1667, 0.4143], ["N", 0.1667, 0.6667, 0.4027], ["N", 0.3333, 1.0, 0.4027], ["N", 0.1667, 0.1667, 0.4027], ["N", 0.3333, 0.5, 0.4027], ["N", 0.5, 0.8333, 0.4027], ["N", 0.5, 0.3333, 0.4027], ["N", 0.6667, 0.6667, 0.4027], ["N", 0.8333, 1.0, 0.4027], ["N", 0.6667, 0.1667, 0.4027], ["N", 0.8333, 0.5, 0.4027], ["N", 0.0, 0.8333, 0.4027], ["N", 1.0, 0.3333, 0.4027], ["Ga", 0.1667, 0.6667, 0.3672], ["Ga", 0.3333, 1.0, 0.3672], ["Ga", 0.1667, 0.1667, 0.3672], ["Ga", 0.3333, 0.5, 0.3672], ["Ga", 0.5, 0.8333, 0.3672], ["Ga", 0.5, 0.3333, 0.3672], ["Ga", 0.6667, 0.6667, 0.3672], ["Ga", 0.8333, 1.0, 0.3672], ["Ga", 0.6667, 0.1667, 0.3672], ["Ga", 0.8333, 0.5, 0.3672], ["Ga", 0.0, 0.8333, 0.3672], ["Ga", 1.0, 0.3333, 0.3672], ["N", 0.0, 0.5, 0.3556], ["N", 0.1667, 0.8333, 0.3556], ["N", 0.0, 0.0, 0.3556], ["N", 0.1667, 0.3333, 0.3556], ["N", 0.3333, 0.6667, 0.3556], ["N", 0.3333, 0.1667, 0.3556], ["N", 0.5, 0.5, 0.3556], ["N", 0.6667, 0.8333, 0.3556], ["N", 0.5, 0.0, 0.3556], ["N", 0.6667, 0.3333, 0.3556], ["N", 0.8333, 0.6667, 0.3556], ["N", 0.8333, 0.1667, 0.3556], ["Ga", 0.0, 0.5, 0.3201], ["Ga", 0.1667, 0.8333, 0.3201], ["Ga", 0.0, 0.0, 0.3201], ["Ga", 0.1667, 0.3333, 0.3201], ["Ga", 0.3333, 0.6667, 0.3201], ["Ga", 0.3333, 0.1667, 0.3201], ["Ga", 0.5, 0.5, 0.3201], ["Ga", 0.6667, 0.8333, 0.3201], ["Ga", 0.5, 0.0, 0.3201], ["Ga", 0.6667, 0.3333, 0.3201], ["Ga", 0.8333, 0.6667, 0.3201], ["Ga", 0.8333, 0.1667, 0.3201], ["N", 0.1667, 0.6667, 0.3085], ["N", 0.3333, 1.0, 0.3085], ["N", 0.1667, 0.1667, 0.3085], ["N", 0.3333, 0.5, 0.3085], ["N", 0.5, 0.8333, 0.3085], ["N", 0.5, 0.3333, 0.3085], ["N", 0.6667, 0.6667, 0.3085], ["N", 0.8333, 1.0, 0.3085], ["N", 0.6667, 0.1667, 0.3085], ["N", 0.8333, 0.5, 0.3085], ["N", 0.0, 0.8333, 0.3085], ["N", 1.0, 0.3333, 0.3085], ["H", 0.3333, 1.0, 0.2901], ["H", 0.1667, 0.1667, 0.2901], ["H", 0.3333, 0.5, 0.2901], ["H", 0.5, 0.8333, 0.2901], ["H", 0.6667, 0.6667, 0.2901], ["H", 0.6667, 0.1667, 0.2901], ["H", 0.8333, 0.5, 0.2901], ["H", 0.0, 0.8333, 0.2901], ["H", 1.0, 0.3333, 0.2901], ["Ga", 0.9931, 0.4921, 0.9976], ["Ga", 0.1669, 0.8338, 0.0061], ["Ga", 0.0008, 0.0108, 0.9984], ["Ga", 0.1764, 0.3355, 0.9982], ["Ga", 0.3285, 0.6707, 0.9982], ["Ga", 0.3254, 0.1559, 0.9982], ["Ga", 0.4978, 0.4986, 0.005], ["Ga", 0.6632, 0.8292, 0.9976], ["Ga", 0.5049, 0.9987, 0.9968], ["Ga", 0.6664, 0.3362, 0.9985], ["Ga", 0.8411, 0.6672, 0.9978], ["Ga", 0.8342, 0.1661, 0.0093], ["N", 0.1571, 0.6606, 0.0118], ["N", 0.3395, 0.9973, 0.0119], ["N", 0.1683, 0.1679, 0.0118], ["N", 0.3353, 0.5075, 0.0119], ["N", 0.5, 0.8325, 0.0107], ["N", 0.4938, 0.3279, 0.011], ["N", 0.6706, 0.665, 0.0106], ["N", 0.8281, 0.9944, 0.0124], ["N", 0.666, 0.1686, 0.0117], ["N", 0.8331, 0.4996, 0.0113], ["N", 0.0011, 0.841, 0.0112], ["N", 0.0062, 0.3331, 0.0117], ["Ga", 0.1655, 0.6642, 0.0472], ["Ga", 0.3361, 0.0014, 0.0472], ["Ga", 0.167, 0.167, 0.0465], ["Ga", 0.3324, 0.5014, 0.0472], ["Ga", 0.5, 0.8335, 0.0458], ["Ga", 0.4988, 0.3311, 0.0468], ["Ga", 0.6688, 0.6679, 0.0466], ["Ga", 0.8326, 0.996, 0.0477], ["Ga", 0.663, 0.1666, 0.0473], ["Ga", 0.8337, 0.5002, 0.0462], ["Ga", 0.9985, 0.8344, 0.047], ["Ga", 0.0044, 0.3369, 0.0474], ["N", 0.0, 0.5, 0.0587], ["N", 0.1667, 0.8333, 0.0587], ["N", 0.0, 0.0, 0.0587], ["N", 0.1667, 0.3333, 0.0587], ["N", 0.3333, 0.6667, 0.0587], ["N", 0.3333, 0.1667, 0.0587], ["N", 0.5, 0.5, 0.0587], ["N", 0.6667, 0.8333, 0.0587], ["N", 0.5, 0.0, 0.0587], ["N", 0.6667, 0.3333, 0.0587], ["N", 0.8333, 0.6667, 0.0587], ["N", 0.8333, 0.1667, 0.0587], ["Ga", 0.0, 0.5, 0.0941], ["Ga", 0.1667, 0.8333, 0.0941], ["Ga", 0.0, 0.0, 0.0941], ["Ga", 0.1667, 0.3333, 0.0941], ["Ga", 0.3333, 0.6667, 0.0941], ["Ga", 0.3333, 0.1667, 0.0941], ["Ga", 0.5, 0.5, 0.0941], ["Ga", 0.6667, 0.8333, 0.0941], ["Ga", 0.5, 0.0, 0.0941], ["Ga", 0.6667, 0.3333, 0.0941], ["Ga", 0.8333, 0.6667, 0.0941], ["Ga", 0.8333, 0.1667, 0.0941], ["N", 0.1667, 0.6667, 0.1057], ["N", 0.3333, 1.0, 0.1057], ["N", 0.1667, 0.1667, 0.1057], ["N", 0.3333, 0.5, 0.1057], ["N", 0.5, 0.8333, 0.1057], ["N", 0.5, 0.3333, 0.1057], ["N", 0.6667, 0.6667, 0.1057], ["N", 0.8333, 1.0, 0.1057], ["N", 0.6667, 0.1667, 0.1057], ["N", 0.8333, 0.5, 0.1057], ["N", 0.0, 0.8333, 0.1057], ["N", 1.0, 0.3333, 0.1057], ["Ga", 0.1667, 0.6667, 0.1412], ["Ga", 0.3333, 1.0, 0.1412], ["Ga", 0.1667, 0.1667, 0.1412], ["Ga", 0.3333, 0.5, 0.1412], ["Ga", 0.5, 0.8333, 0.1412], ["Ga", 0.5, 0.3333, 0.1412], ["Ga", 0.6667, 0.6667, 0.1412], ["Ga", 0.8333, 1.0, 0.1412], ["Ga", 0.6667, 0.1667, 0.1412], ["Ga", 0.8333, 0.5, 0.1412], ["Ga", 0.0, 0.8333, 0.1412], ["Ga", 1.0, 0.3333, 0.1412], ["N", 0.0, 0.5, 0.1528], ["N", 0.1667, 0.8333, 0.1528], ["N", 0.0, 0.0, 0.1528], ["N", 0.1667, 0.3333, 0.1528], ["N", 0.3333, 0.6667, 0.1528], ["N", 0.3333, 0.1667, 0.1528], ["N", 0.5, 0.5, 0.1528], ["N", 0.6667, 0.8333, 0.1528], ["N", 0.5, 0.0, 0.1528], ["N", 0.6667, 0.3333, 0.1528], ["N", 0.8333, 0.6667, 0.1528], ["N", 0.8333, 0.1667, 0.1528], ["Ga", 0.0, 0.5, 0.1882], ["Ga", 0.1667, 0.8333, 0.1882], ["Ga", 0.0, 0.0, 0.1882], ["Ga", 0.1667, 0.3333, 0.1882], ["Ga", 0.3333, 0.6667, 0.1882], ["Ga", 0.3333, 0.1667, 0.1882], ["Ga", 0.5, 0.5, 0.1882], ["Ga", 0.6667, 0.8333, 0.1882], ["Ga", 0.5, 0.0, 0.1882], ["Ga", 0.6667, 0.3333, 0.1882], ["Ga", 0.8333, 0.6667, 0.1882], ["Ga", 0.8333, 0.1667, 0.1882], ["N", 0.1667, 0.6667, 0.1998], ["N", 0.3333, 1.0, 0.1998], ["N", 0.1667, 0.1667, 0.1998], ["N", 0.3333, 0.5, 0.1998], ["N", 0.5, 0.8333, 0.1998], ["N", 0.5, 0.3333, 0.1998], ["N", 0.6667, 0.6667, 0.1998], ["N", 0.8333, 1.0, 0.1998], ["N", 0.6667, 0.1667, 0.1998], ["N", 0.8333, 0.5, 0.1998], ["N", 0.0, 0.8333, 0.1998], ["N", 1.0, 0.3333, 0.1998], ["H", 0.3333, 1.0, 0.2183], ["H", 0.1667, 0.1667, 0.2183], ["H", 0.3333, 0.5, 0.2183], ["H", 0.5, 0.8333, 0.2183], ["H", 0.6667, 0.6667, 0.2183], ["H", 0.6667, 0.1667, 0.2183], ["H", 0.8333, 0.5, 0.2183], ["H", 0.0, 0.8333, 0.2183], ["H", 1.0, 0.3333, 0.2183], ["O", 0.0367, 0.8981, 0.744], ["O", 0.2214, 0.2175, 0.8837], ["Ba", 0.211, 0.3506, 0.6794], ["Ba", 0.981, 0.6202, 0.5661], ["O", 0.4845, 0.0423, 0.8551], ["Ba", 0.4823, 0.3709, 0.875], ["Ca", 0.4852, 0.1644, 0.9447], ["O", 0.5594, 0.4577, 0.6133], ["O", 0.3606, 0.0471, 0.6389], ["O", 0.3992, 0.5402, 0.6554], ["O", 0.4141, 0.1827, 0.574], ["Ba", 0.2783, 0.9268, 0.7371], ["O", 0.9678, 0.4406, 0.9659], ["O", 0.6287, 0.7979, 0.5432], ["O", 0.112, 0.8388, 0.5946], ["Ca", 0.5433, 0.5319, 0.8173], ["O", 0.8702, 0.0134, 0.596], ["O", 0.657, 0.97, 0.6498], ["O", 0.6531, 0.3369, 0.9663], ["Ba", 0.3189, 0.2545, 0.7671], ["O", 0.6883, 0.0174, 0.7537], ["O", 0.2425, 0.6309, 0.9119], ["O", 0.7858, 0.6584, 0.8105], ["O", 0.5624, 0.3557, 0.8332], ["O", 0.2258, 0.3623, 0.967], ["Ba", 0.3851, 0.7139, 0.5577], ["O", 0.6368, 0.9551, 0.8983], ["Ba", 0.4864, 0.8044, 0.9352], ["Ba", 0.8102, 0.4424, 0.8168], ["Ca", 0.5094, 0.2225, 0.6127], ["Ca", 0.2627, 0.0533, 0.6733], ["O", 0.0094, 0.9537, 0.8552], ["Ca", 0.6717, 0.2104, 0.765], ["Ba", 0.0372, 0.868, 0.7897], ["Ca", 0.5976, 0.988, 0.7149], ["Ca", 0.8487, 0.9369, 0.5581], ["O", 0.3959, 0.2733, 0.6846], ["Ca", 0.2753, 0.257, 0.5617], ["Ba", 0.9002, 0.0211, 0.7358], ["Ba", 0.8395, 0.6178, 0.6271], ["O", 0.437, 0.7327, 0.6012], ["O", 0.2943, 0.0961, 0.9673], ["Ca", 0.7091, 0.1059, 0.8426], ["Ca", 0.552, 0.4422, 0.6581], ["O", 0.4598, 0.9746, 0.5428], ["Ba", 0.897, 0.0506, 0.8885], ["Ba", 0.2178, 0.7472, 0.6263], ["O", 0.9351, 0.2299, 0.8549], ["O", 0.2095, 0.3107, 0.5957], ["Ba", 0.8306, 0.1673, 0.9518], ["Ca", 0.8459, 0.4053, 0.6836], ["Ba", 0.4587, 0.7797, 0.8635], ["Ca", 0.6485, 0.9486, 0.6093], ["Ca", 0.5513, 0.2724, 0.7105], ["Ca", 0.458, 0.1351, 0.8209], ["Ba", 0.1822, 0.1779, 0.9348], ["Ba", 0.1157, 0.1739, 0.8315], ["Ba", 0.1519, 0.4162, 0.8812], ["Ca", 0.5834, 0.7548, 0.6664], ["Ca", 0.2549, 0.9639, 0.5632], ["O", 0.2913, 0.686, 0.967], ["Ba", 0.1755, 0.8197, 0.9389], ["O", 0.8387, 0.7127, 0.5435], ["O", 0.124, 0.4613, 0.5335], ["O", 0.7371, 0.4945, 0.7107], ["Ca", 0.1684, 0.9922, 0.8845], ["O", 0.021, 0.5107, 0.6027], ["O", 0.6687, 0.8191, 0.965], ["O", 0.9165, 0.998, 0.7992], ["O", 0.1714, 0.7764, 0.5395], ["Ca", 0.5381, 0.0914, 0.8933], ["O", 0.7204, 0.674, 0.6592], ["Ba", 0.8909, 0.7378, 0.6919], ["O", 0.4679, 0.1709, 0.7476], ["O", 0.8209, 0.139, 0.5435], ["Ca", 0.8243, 0.8414, 0.832], ["O", 0.7047, 0.3742, 0.5433], ["O", 0.257, 0.0897, 0.8021], ["O", 0.4131, 0.4476, 0.5394], ["O", 0.6162, 0.2999, 0.9116], ["O", 0.6894, 0.1875, 0.6984], ["O", 0.0093, 0.2744, 0.9207], ["O", 0.9671, 0.294, 0.6715], ["O", 0.7351, 0.8999, 0.7016], ["Ca", 0.8592, 0.0613, 0.6715], ["Ca", 0.7042, 0.9739, 0.7933], ["Ba", 0.6173, 0.5189, 0.5665], ["Ba", 0.7255, 0.5735, 0.7561], ["O", 0.9762, 0.0444, 0.9671], ["O", 0.66, 0.1481, 0.8049], ["O", 0.3386, 0.0086, 0.9137], ["O", 0.4913, 0.4773, 0.7788], ["O", 0.5369, 0.0161, 0.9643], ["Ba", 0.8761, 0.3064, 0.6297], ["Ba", 0.097, 0.0517, 0.6168], ["Ba", 0.9955, 0.2957, 0.5754], ["O", 0.0842, 0.0526, 0.543], ["Ca", 0.3849, 0.5116, 0.6152], ["O", 0.417, 0.5356, 0.8534], ["O", 0.3877, 0.975, 0.6983], ["O", 0.6685, 0.1583, 0.6], ["O", 0.6524, 0.8873, 0.8329], ["Ba", 0.8134, 0.4835, 0.9348], ["O", 0.982, 0.6277, 0.6617], ["Ca", 0.5571, 0.0968, 0.6627], ["O", 0.0144, 0.9126, 0.9165], ["Ca", 0.8617, 0.847, 0.947], ["Ca", 0.159, 0.4857, 0.9445], ["Ca", 0.6238, 0.1642, 0.5611], ["O", 0.8878, 0.6888, 0.9659], ["O", 0.6835, 0.3318, 0.6502], ["O", 0.8086, 0.432, 0.7738], ["O", 0.0649, 0.0612, 0.6655]]}, "definitions": "The barrier for holes is the channel's valence edge less the insulator's, and that for electrons is the insulator's conduction edge less the channel's. By our own rule, the glass's valence edge passes over one filled level for every 20 anions, which in oxides usually puts it 0.2 to 0.7 eV under the highest, and with nitrogen can put it further. Its conduction edge passes over up to as many empty levels that are spread over fewer than ten atoms.", "run_times": ["r²SCAN and HSE06 on the channel's crystal (4 atoms): 11 s on 16 vCPUs (Intel Xeon).", "melt, quench and vibrations of the glass with PET-MAD, 6 runs (100 atoms): 891 to 988 s each on 4 vCPUs (Intel Xeon).", "r²SCAN relaxation of the glass in the DFT code, 6 runs (100 atoms): 299 to 728 s each on 16 vCPUs (AMD EPYC, Intel Xeon).", "levels of the glass in the DFT code, once with HSE06 and twice with dielectric-dependent PBE0, 6 runs (100 atoms): 329 to 608 s each on 16 vCPUs (AMD EPYC, Intel Xeon).", "melt and quench of the insulator on the channel with PET-MAD, 10 runs (281 atoms): 590 to 2,289 s each on 16 vCPUs (AMD EPYC, Intel Xeon).", "r²SCAN relaxation of the stack in the DFT code, 10 runs (371 atoms): 544 to 1,800 s each on 16 vCPUs (AMD EPYC, Intel Xeon)."]}